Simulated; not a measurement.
{"step": "cyclo[CCCHCHCH]* → cyclo[CCCCHCH]* + H*", "face": "IrAl(110)", "about": "Part of a network of reactions for the thermal atomic layer deposition of IrAl on itself. The slab was cut from the crystal at rev-vdW-DF2's lattice (a = 3.006 Å), and is 6.5 Å thick, with its lowest 50% of atoms held and Al and Ir outermost. In rev-vdW-DF2 it had the lowest surface energy, by only 1 to 3%, of 8 endings of 5 low-index faces that aren't polar, each in its smallest cell, at chemical potentials midway between those of the film's equilibria with its two neighbouring solids. In rev-vdW-DF2's tests of this slab with Cl, CO and an adatom, a finer k-mesh than the energies' moved an energy of adsorption by up to 0.04 eV (2.2%), a wider cell (where the site was the same) by 0.02 eV (1.0%), and more held layers by 0.08 eV (4.1%), where the percentages are of those energies' mean size.", "method": "Plane-wave PAW DFT in our DFT code. rev-vdW-DF2 made the structures and vibrations, from starts that learned potentials proposed, and r²SCAN+rVV10, optB88-vdW and RPBE are single points on those structures. optB88-vdW is close kin to rev-vdW-DF2, so their agreement shows little, and RPBE has no dispersion, so it binds large fragments too weakly. A star marks what is adsorbed. Each fragment is alone in its cell on a clean face, where a film that grows is crowded and rough. Energies are electronic, with no zero-point energy unless they say so. The slab is Al32Ir32, with its lowest 32 atoms held, in a cell of 1.02 nm² by 25 Å, with a dipole correction. Its k-mesh is 2×2 shifted for structures and 3×3 for energies, which are extrapolated from a Gaussian smearing of 0.2 eV. Each energy had a search for lower electronic states. rev-vdW-DF2's also tested for a magnet, and the other methods have spin only where it found one. Wavenumbers are with the slab held still, so by the reduced mass the stretch of a bond to one of its atoms is too low, by up to about half where that atom is much the lighter. Reactants and products are each at their lowest found, and apart, from runs that aren't among those timed here. Atoms count as bonded within 1.22 times the sum of their covalent radii plus 0.1 Å, and hollows of different stacking aren't told apart.", "search": "The learned potential PET-MAD began 18 scans and 40 guesses with the bonds half made, and refined the lowest, which it also tried at 24 other places. Another learned potential climbed from 32 copies of the lowest tops. DFT tried 2 of the lowest paths, and a lower one may exist. Moves between sites and conformers are taken to be faster than the step. One calculator jumped between all these structures, which is the likely cause of any warning on its trajectory's energy.", "known_errors": ["Against 15 barriers of small molecules on Ru, Rh, Ir and NiAl, derived from measurements (three are those of functionals that match molecular beams, one of them RPBE), the mean absolute error was 0.41 eV (46% of the mean size) in rev-vdW-DF2, 0.50 (55%) in r²SCAN+rVV10, 0.35 (39%) in optB88-vdW and 0.16 (18%) in RPBE. On average rev-vdW-DF2 put the 7 from the gas 0.56 eV (77%) too low, the 5 splittings on the surface 0.29 eV (31%) too low and the 3 recombinations 0.28 eV (22%) too high. In rev-vdW-DF2, 29 differences between them of over 0.2 eV (0.87 on average) were 58% off, and 86% had the right sign. So rev-vdW-DF2 missed our pass mark (0.2 eV and 25%, with differences under 50% off and 85% right in sign). RPBE met it. Trends between faces are barely tested. No measured case had a halogen, a precursor or a large ligand, or was on Mo or a silicide.", "A random 162 steps were searched again on PET-MAD alone, about three times as hard and from another seed. In rev-vdW-DF2 its top was over 0.1 eV lower (about 14% of a typical barrier) in 24, and that much higher in 11. Only 10 of the lower ones were converged saddles that lead to the products, and those were at most 0.5 eV lower.", "As a test of the program alone, VASP made r²SCAN+rVV10 single points on the same structures for 1099 steps of smaller fragments without spin. Its barriers differed from our DFT code's by a mean 0.004 eV (0.6% of their mean size), and by at most 0.03."], "outcome": "The top is a saddle that was converged on DFT's forces, with a negative curvature along its mode. DFT relaxations from its two sides gave the structures before and after it. Those could stop at 0.05 eV/Å, so either may be a shelf and no true minimum.", "top_above_the_reactants_eV": {"rev-vdW-DF2": 1.61, "r²SCAN+rVV10": 1.59, "optB88-vdW": 1.82, "RPBE": 1.93, "range": "0.34 eV, 20% of their mean size (0.23 eV without RPBE)"}, "reaction_energy_eV": {"rev-vdW-DF2": 1.17, "r²SCAN+rVV10": 1.16, "optB88-vdW": 1.35, "RPBE": 1.49, "range": "0.33 eV, 26% of their mean size (0.19 eV without RPBE)", "signs": "agree"}, "rates": {"about": "By transition-state theory, at kT/h over the highest in free energy of the top and the two sides, with no tunnelling, diffusion or count of equivalent paths. Where two fragments meet, a constant is per site, and is to be multiplied by both coverages. The adsorbate's atoms vibrate harmonically on a rigid slab, with imaginary modes and those under 50 cm⁻¹ raised to that, which understates the entropy of what is loosely bound.", "°C": [200, 300, 400], "forward": {"rev-vdW-DF2_zero_point_change_to_the_top_eV": -0.16, "rev-vdW-DF2_prefactor_over_the_top_at_300_°C_per_s": "1.5e+12", "log10_rate_constant_per_s": {"rev-vdW-DF2": [-3.2, -0.5, 1.4], "r²SCAN+rVV10": [-3.1, -0.4, 1.5], "optB88-vdW": [-5.4, -2.3, -0.1], "RPBE": [-6.7, -3.3, -1.0], "range": [3.6, 2.9, 2.5], "range_without_RPBE": [2.3, 1.9, 1.6]}}, "backward": {"rev-vdW-DF2_zero_point_change_to_the_top_eV": 0.0, "rev-vdW-DF2_prefactor_over_the_top_at_300_°C_per_s": "3.2e+12", "log10_rate_constant_per_s": {"rev-vdW-DF2": [7.9, 8.7, 9.3], "r²SCAN+rVV10": [7.9, 8.7, 9.3], "optB88-vdW": [7.6, 8.5, 9.1], "RPBE": [7.8, 8.6, 9.2], "range": [0.3, 0.2, 0.2], "range_without_RPBE": [0.3, 0.2, 0.2]}}}, "in_rev-vdW-DF2": {"apart": {"cyclo[CCCHCHCH]*": "C to 2 Al and 1 Ir (×2)", "cyclo[CCCCHCH]*": "C to 1 Al and 1 Ir (×3); C to 1 Ir; C to 1 Al", "H*": "H to 1 Ir"}, "along_the_path": {"before": {"eV_against_the_top_on_the_structures_mesh": -1.18, "parting_C7–H8_Å": 1.09, "bonded": "C to 1 Al and 1 Ir (×2); C to 1 Ir"}, "top": {"eV_against_the_top_on_the_structures_mesh": 0.0, "parting_C7–H8_Å": 1.73, "bonded": "C to 1 Al and 1 Ir (×3); C to 1 Ir; H to 1 Ir"}, "after": {"eV_against_the_top_on_the_structures_mesh": -0.19, "parting_C7–H8_Å": 2.42, "bonded": "C to 1 Al and 1 Ir (×3); C to 1 Ir; C to 1 Al; H to 1 Ir"}}, "at_the_top": {"bonds_to_the_slab_Å": {"C1–Al(s)": [1.99], "C1–Ir(s)": [2.17], "C2–Al(s)": [2.13], "C2–Ir(s)": [2.14], "C3–Ir(s)": [2.35], "C7–Ir(s)": [2.13], "C7–Al(s)": [2.39], "H8–Ir(s)": [1.64]}, "own_bonds_Å": {"C1–C2": 1.47, "C2–C3": 1.49, "C3–H4": 1.09, "C3–C5": 1.46, "C5–H6": 1.09, "C1–C7": 1.47, "C5–C7": 1.41}, "bader_charge_e": -1.3, "bader_charges_e": {"C1": -0.51, "C2": -0.4, "C3": -0.11, "H4": 0.06, "C5": -0.19, "H6": 0.06, "C7": -0.24, "H8": 0.02}, "work_function_eV": {"clean": 5.22, "with_it": 4.88}, "d_band_centre_of_the_bonded_atoms_when_clean_eV": -1.69, "largest_move_of_a_slab_atom_Å": 0.5, "wavenumbers_cm-1": "823i 179 211 295 329 395 454 462 596 697 719 764 786 795 960 974 1026 1047 1172 1227 1326 1972 3063 3075", "structure_Å": "C1 0.00 0.00 1.26; C2 1.15 -0.92 1.34; C3 2.30 -0.12 1.86; H4 3.05 -0.57 2.51; C5 1.84 1.26 2.02; H6 2.42 2.06 2.49; C7 0.52 1.34 1.53; H8 -0.41 2.80 1.57; Al(s) 0.94 0.13 -0.49; Ir(s) -1.65 0.11 -0.15; Ir(s) 1.73 -2.34 -0.14; Ir(s) 3.49 -0.01 -0.15; Ir(s) -0.14 2.63 -0.03"}}, "run_times": ["a search for a fragment's poses with the learned potential PET-MAD (72 atoms): 472 s on 16 vCPUs (AMD EPYC).", "a search for a step's saddles with the learned potential PET-MAD (72 atoms): 693 s on 16 vCPUs (AMD EPYC).", "rev-vdW-DF2 search for a saddle and its ends in our DFT code, with the learned potential PET-MAD choosing the steps (72 atoms): 341 s on 16 vCPUs (AMD EPYC).", "rev-vdW-DF2 relaxation of a slab in our DFT code (64 atoms): 18 s on 16 vCPUs (AMD EPYC).", "rev-vdW-DF2 single point on a slab in our DFT code, with a search for lower electronic states, 3 runs (64 to 72 atoms): 13 to 181 s each on 16 vCPUs (AMD EPYC).", "r²SCAN+rVV10 single point on a slab in our DFT code, with a search for lower electronic states, 2 runs (64 to 72 atoms): 79 to 150 s each on 16 vCPUs (AMD EPYC, Intel Xeon).", "optB88-vdW single point on a slab in our DFT code, with a search for lower electronic states, 2 runs (64 to 72 atoms): 30 to 35 s each on 16 vCPUs (AMD EPYC).", "RPBE single point on a slab in our DFT code, with a search for lower electronic states, 2 runs (64 to 72 atoms): 19 to 36 s each on 16 vCPUs (AMD EPYC).", "searches for saddles and their ends with a learned potential, and not DFT (72 atoms): 14 s on one shared H100.", "rev-vdW-DF2 force constants of an adsorbate by finite differences in our DFT code, 2 runs (72 atoms): 234 to 426 s each on 16 vCPUs (AMD EPYC, Intel Xeon)."]}